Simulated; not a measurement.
{"formula": "Cr(PO4)F", "space_group": "P-1", "property": "effective masses", "method": {"name": "r²SCAN+U without spin–orbit coupling or phonons, as the bare bands' conductivity masses, averaged over each edge's carriers at 300 K", "program": "The DFT code and BoltzTraP2 26.3.1"}, "notes": ["A carrier's mass is the harmonic mean over directions.", "The distance to the next band is the least at one k-point, among the states within 0.1 eV of the edge.", "A density-of-states mass is that of one band with both spins which would hold as many carriers.", "The moments are held in their order, which a real crystal may have lost at 300 K. Another order, even of nearly the same energy, can halve or double a heavy mass.", "These masses can depend strongly on the U, and with the same U two codes differed by a quarter in one of our tests. Real carriers in such a crystal may hop as small polarons, which are left out.", "Coordinates of k are in the reciprocal axes of the conventional cell.", "The remaining notes are on the crystal's structure and ground state.", "r²SCAN+U can choose the wrong magnetic order, or give one to a crystal that really has none."], "caution": "Some of these results are doubtful; see the notes after them.", "values": {"electron_mass_mₑ": 1.2, "electron_masses_by_direction_mₑ": {"at 12° from b": 0.63, "at 20° from a": 1.6, "at 11° from the normal to the ab plane": 4.7}, "electron_density_of_states_mass_mₑ": 1.5, "effective_density_of_conduction_states_at_300_K_per_cm3": 4.7e+19, "conduction_bottom_at": "near k = (0.04, 0.04, 0.17)", "distance_to_the_next_conduction_band_of_its_spin_eV": 0.15, "distance_to_the_conduction_bottom_of_the_other_spin_eV": 2.12, "hole_mass_mₑ": 4.5, "hole_masses_by_direction_mₑ": {"at 11° from b": 2.1, "at 7° from [10−1]": 8.8, "at 21° from the normal to the bc plane": 14}, "hole_density_of_states_mass_mₑ": 5.5, "effective_density_of_valence_states_at_300_K_per_cm3": 3.2e+20, "valence_top_at": "near k = (0.04, 0.04, −0.5)", "distance_to_the_next_valence_band_of_its_spin_eV": 0.05, "distance_to_the_valence_top_of_the_other_spin_eV": 0.48}, "structure": {"cell": {"a": 5.057, "b": 5.091, "c": 7.16, "alpha": 107.14, "beta": 109.05, "gamma": 96.7}, "sites": [["Cr", "1a", 0, 0, 0], ["Cr", "1b", 0, 0, 0.5], ["P", "2i", 0.3268, 0.6465, 0.2621], ["O", "2i", 0.1266, 0.6833, 0.3853], ["O", "2i", 0.2592, 0.7961, 0.0993], ["O", "2i", 0.2949, 0.334, 0.1456], ["O", "2i", 0.3627, 0.2293, 0.5789], ["F", "2i", 0.1136, 0.9404, 0.7633]], "relaxed_in": "r²SCAN+U (U = 1 eV on Cr)", "starting_structure": "a calculated one from the Materials Project"}, "ground_state": {"method": "r²SCAN+U", "program": "dft", "energy_above_hull_meV_per_atom": 45, "magnetic_order": "ferromagnetic"}, "notes_on_the_results": {"notes": ["HSE06 puts the conduction bottom at Γ, so the electrons' masses may differ from these.", "HSE06 puts the valence top at Γ, so the holes' masses may differ from these.", "The gap of these bands, 0.21 eV, is well under HSE06's, 1.52, but HSE06 can overstate the gaps of such compounds, so either may be the nearer.", "The real crystal may be a metal, without these band edges.", "The remaining notes are on the crystal's structure and ground state.", "The gap depends on the magnetic order: on the k-points of the final runs in r²SCAN+U, an order with opposed spins at +4.5 meV per Cr has a gap about 0.5 eV wider than the given order's.", "In our tests on oxides of tetravalent or pentavalent Cr, so narrow a gap in r²SCAN with a U was typically a quarter of HSE06's. So it may be several times too narrow, though the only one that we could set against measurement was too wide."], "on_the_method": {"known_error": "We have no test on magnets or on bands as narrow as its holes', whose masses depend strongly on the functional and the U, and whose real carriers often hop as small polarons."}}, "run_times": {"this_property": ["r²SCAN+U single point with band energies, 6 runs (14 atoms, 360 k-points, spin-polarised): from 25 s (bands at 2 k-points) to 37 s (bands at 320 k-points) on 16 vCPUs (AMD EPYC), summing to 3.1 min.", "BoltzTraP2, band interpolation and Boltzmann transport (14 atoms, 7 bands, 713 irreducible k-points): 21 s on 4 vCPUs (AMD EPYC).", "Together these used 52 vCPU-minutes."]}}